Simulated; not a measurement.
{"material": "amorphous Si₂₈Ge₁₀Te₆₂", "family": "selector and phase-change alloys", "design": {"base": "Te", "second": "Si", "second_percent": 28, "third": "Ge", "third_percent": 10, "fourth": null, "fourth_percent": 0}, "nominal_atomic_percent": {"Ge": 10.0, "Si": 28.0, "Te": 62.0}, "method": "A learned potential (a NEP) cooled 6 melts of about 100 atoms (starting temperature 1200 K) at 0.7 K/ps, under 0.3 GPa, and another, PET-MAD, annealed them. r²SCAN+rVV10 then relaxed each glass's atoms and volume at 0 K. The melts were cooled under a load, which was chosen to bring six trial glasses near their measured densities. So fast a quench leaves more disorder than a real glass has, and the composition may really crystallise or unmix. VASP then calculated the cells in r²SCAN+rVV10 at one k-point, without spin. A cell counts as relaxed if no force is over 0.15 eV/Å. A learned potential proposes how the ions follow a strain or a field, and directions in which it slides are pinned. That can leave one cell's modulus a fifth too high. The moduli are Voigt's averages, an upper bound. Neighbours are counted within 0.4 Å of the sum of their covalent radii but not across four-membered rings, and their means are over the atoms. The mean bond length averages each kind of bond's median. The formation energy is from the elements' crystals and molecules, whose runs had their own cutoff and k-meshes, with no correction. The electrons' responses are plain r²SCAN's. The spectrum is of independent electrons on a finer mesh, with the empty bands raised by HSE06's shift. Tauc's line is fitted where α is 100,000 to 400,000 per cm. The index is at 1550 nm, from that spectrum alone. The index leaves out the defects' absorption, below the Tauc gap or under 0.25 eV in r²SCAN. A nearly gapless cell's index can be a fifth from the others'.", "check_against_measurements": {"summary": "Against measurements on chalcogenide films and glasses, this method's mean error, and its root-mean-square error in a change, were: density 3% low and 4% (32 cases, and 1 with no value); Young's modulus 14% low and 20% (32 cases); index 7% high and 11% (18 cases); dielectric constant κ 4% high and 24% (8 cases, and 2 with no value); Tauc gap 22% low and 29% (27 cases). Over amorphous materials of all sorts, they were 1% high and 2% for 50 bond lengths, and 1% high and 13% for 53 coordination numbers. Between like materials the Tauc gap did no better than predicting no change. There were too few cases to judge dielectric constant κ. No formation energy or thermal conductivity was compared.", "properties": {"density": {"bar": "met", "least_change_taken_as_resolved": "10%"}, "Young's modulus": {"bar": "missed, with an error in a change of 20%, against a bar of 13% and 44% for predicting no change", "least_change_taken_as_resolved": "22%"}, "refractive index": {"bar": "missed, with an error in a change of 11%, against a bar of 3.5% and 22% for predicting no change", "least_change_taken_as_resolved": "13%"}, "mean bond length": {"bar": "missed, with an error in a change of 2.7% among films, against a bar of 2% and 22% for predicting no change", "least_change_taken_as_resolved": "4%"}, "mean coordination number": {"bar": "missed, with an error in a change of 13% (15% among films), against a bar of 10% and 69% for predicting no change", "least_change_taken_as_resolved": "17%"}}, "failed": {"Tauc gap, between like materials": "an error in a change of 29%, against a bar of 9% and 24% for predicting no change"}}, "remarks": ["Tauc's line is fitted to the cells' mean r²SCAN spectrum of independent electrons, raised by that much, where α is 100,000 to 400,000 cm⁻¹."], "caution": "Some of these results are doubtful; see the notes after them.", "density_g_per_cm3": {"mean": 4.491, "standard_error": 0.028, "cells": 6}, "youngs_modulus_gpa": {"mean": 19.267, "standard_error": 0.434, "cells": 6}, "refractive_index": {"mean": 3.286, "standard_error": 0.068, "cells": 4}, "static_dielectric_constant": {"mean": 13.113, "standard_error": 1.261, "cells": 4}, "tauc_gap_ev": {"mean": 0.935, "standard_error": 0.053, "cells": 4}, "mean_coordination": {"mean": 2.75, "standard_error": 0.009, "cells": 6}, "mean_bond_length_angstrom": {"mean": 2.552, "standard_error": 0.004, "cells": 6}, "formation_energy_ev_per_atom": {"mean": 0.027, "standard_error": 0.003, "cells": 6}, "reuss_lower_bound_on_youngs_modulus_gpa": 17.575, "neighbours": {"Ge": {"Ge": {"number": 0.367, "median_distance_angstrom": 2.509}, "Si": {"number": 0.367, "median_distance_angstrom": 2.429}, "Te": {"number": 2.833, "median_distance_angstrom": 2.658}}, "Si": {"Ge": {"number": 0.131, "median_distance_angstrom": 2.429}, "Si": {"number": 0.619, "median_distance_angstrom": 2.358}, "Te": {"number": 3.25, "median_distance_angstrom": 2.531}}, "Te": {"Ge": {"number": 0.457, "median_distance_angstrom": 2.658}, "Si": {"number": 1.468, "median_distance_angstrom": 2.531}, "Te": {"number": 0.129, "median_distance_angstrom": 2.805}}}, "spectrum": {"note": "Near and below the gap it includes the defect states that so fast a quench leaves.", "photon_energy_ev": [0.4, 0.9, 1.4, 1.9, 2.4, 2.9, 3.4, 3.9], "epsilon_2": [0.0, 1.627, 3.063, 4.529, 6.648, 7.98, 8.93, 9.89]}, "notes_on_the_results": {"remarks": ["Cell 4's response to a field is kept, but is doubtful. Its gap in r²SCAN is under 0.25 eV on the spectrum's finer mesh, and defect levels often inflate such a cell's ε∞, which here is 10.7.", "Where a cell's gap on that mesh is over 0.25 eV, ε∞ is 9.7, 8.9, 9.2.", "HSE06's highest filled and lowest empty levels at Γ, which may be a defect's, lie 0.74, 0.96, 0.90, 0.73 eV apart in the cells. It puts the six levels on each side of the gap 0.37 eV further apart, on average, than r²SCAN does.", "The cells' own indices are 3.342, 3.139, 3.212, 3.442, and those cells' mean density is 4.507 g/cm³."]}, "run_times": ["melt and quench on a learned NEP in LAMMPS, and an anneal on PET-MAD-S 1.6, 6 runs (100 atoms): 767 to 1,179 s each on 4 vCPUs (AMD EPYC).", "r²SCAN+rVV10 relaxation in VASP, 6 runs (100 atoms): 454 to 1,273 s each on 16 vCPUs (AMD EPYC, Intel Xeon).", "r²SCAN response to a field in VASP, 4 runs (100 atoms): 2,066 to 5,151 s each on 16 vCPUs (AMD EPYC).", "r²SCAN+rVV10 force constants in VASP, 4 runs (100 atoms): 540 to 750 s each on 16 vCPUs (AMD EPYC).", "r²SCAN+rVV10 elastic constants in VASP, 6 runs (100 atoms): 939 to 2,079 s each on 16 vCPUs (AMD EPYC, Intel Xeon).", "HSE06 levels in VASP, 4 runs (100 atoms): 169 to 194 s each on 16 vCPUs (AMD EPYC, Intel Xeon).", "r²SCAN optical spectrum in VASP, 4 runs (100 atoms): 438 to 764 s each on 16 vCPUs (AMD EPYC, Intel Xeon)."]}